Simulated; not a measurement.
{"formula": "Ba2CaSi4B2O14", "space_group": "I-42m", "property": "band gap under pressure", "method": {"name": "r²SCAN, from cells of slightly less and more volume with the shape and atoms relaxed, at 0 K", "program": "dft", "known_error": "In our tests of r²SCAN on nine mostly stiff crystals without moments, the gap's dE/d ln V was on average 1.0 eV from the measured one and its dE/dP 7 meV per GPa, though a soft crystal's error per GPa can be many times that."}, "notes": ["The remaining notes are on the crystal's structure and ground state.", "The gap in r²SCAN is typically 20 to 30% too narrow, by our tests."], "structure": {"cell": {"a": 10.947, "c": 10.296}, "sites": [["Ba", "8i", 0.2048, 0.2048, 0.4991], ["Ca", "4e", 0, 0, 0.2553], ["Si", "16j", 0.0146, 0.2987, 0.7636], ["B", "8f", 0.167, 0, 0], ["O", "8i", 0.0937, 0.0937, 0.0664], ["O", "16j", 0.0029, 0.1969, 0.3455], ["O", "16j", 0.0604, 0.2462, 0.9023], ["O", "16j", 0.1107, 0.3765, 0.2116]], "relaxed_in": "r²SCAN", "starting_structure": "a measured one from the Crystallography Open Database"}, "values": {"gap_slope_with_pressure_meV_per_GPa": 52.8, "gap_slope_with_log_volume_eV": -4.94, "least_direct_gap_slope_with_log_volume_eV": -5.26, "hydrostatic_bulk_modulus_GPa": 93.5}, "ground_state": {"method": "r²SCAN", "program": "dft", "energy_above_hull_meV_per_atom": 0, "band_gap_eV": 5.53, "magnetic_order": "none"}, "notes_on_the_results": {"notes": ["With 2% less and more volume (steps of 0.02 in ln V), and the shape and atoms relaxed, the pressure changes by +1.95 and −1.79 GPa, which is a bulk modulus of 93.5 GPa. Each 1% of volume changes a by 0.28% and c by 0.44%.", "The r²SCAN gap changes by +98 meV when squeezed and by −100 meV when stretched, so dE/d ln V is −4.94 eV and dE/dP is 52.8 meV per GPa.", "The least direct gap changes by +105 meV when squeezed and by −105 meV when stretched, so its dE/d ln V is −5.26 eV and its dE/dP is 56.3 meV per GPa."]}, "run_times": {"this_property": ["r²SCAN relaxation in a fixed cell, 5 runs (46 atoms, 4×4×4 k-mesh): from 34 s (2 steps) to 63 s (5 steps) on 16 vCPUs (AMD EPYC), summing to 3.9 min.", "r²SCAN single point with band energies, 3 runs (46 atoms, 3×3×3 k-mesh): from 17 s (bands at 10 k-points) to 27 s (bands at 28 k-points) on 16 vCPUs (AMD EPYC), summing to 66 s.", "Together these used 80 vCPU-minutes."]}}